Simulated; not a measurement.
{"material": "Pd(111) on Mo-ended SrMoO₃(001) (cubic perovskite structure)", "family": "metal films on metallic oxides", "design": {"metal": "Pd(111)", "substrate": "SrMoO3(001):Mo"}, "interface": "Pd(111) on Mo-ended SrMoO₃(001) (cubic perovskite structure)", "metal_structure": "fcc", "model": "A clean film on a clean face, at 0 K. It is strained to a common cell with at least six of its atoms to a layer, and never to a smaller one or a multiple of that, even where the two lattices match, so it usually meets the face at many different sites. The work of adhesion is the work to part them, or twice the metal's surface energy if that is less. The contact angle follows from it by the Young–Dupré equation.", "method": "r²SCAN+rVV10 with PAW at 450 eV, in the DFT code. The learned potential PET-MAD searched for the face's reconstruction and the film's placing, and DFT relaxed the lowest that it found, with the ceramic's lower half held and the film's outer layers rigid. There is no dipole correction. Each material's crystal and surface energy, and an insulator's band edges, were calculated once beforehand, and aren't among this design's timed runs.", "check_against_measurements": {"summary": "No measurement of wetting was found for these crystals, so the values are unchecked. On insulating oxides and halides, the same method's changes were 0.73 J/m² off, against 0.84 for predicting none.", "properties": {}}, "warnings": ["This face's ending names its highest atoms, or an ionic crystal's highest cation, which needn't make up its whole outer plane."], "caution": "Some of these results are doubtful; see the notes after them.", "work_of_adhesion_J_per_m2": 2.34, "work_to_part_J_per_m2": 2.34, "work_to_part_before_sides_relax_J_per_m2": 3.57, "work_to_part_by_PET_MAD_J_per_m2": 1.8, "given_back_as_sides_relax_J_per_m2": {"film": 0.02, "ceramic": 1.22}, "contact_angle_degrees": 76, "metal_surface_energy_J_per_m2": 1.89, "ceramic_surface_energy_mean_of_both_faces_J_per_m2": 1.56, "first_layer_above_highest_ceramic_atom_angstrom": 2.05, "first_layer_to_nearest_ceramic_atom": {"Pd–Sr": {"least_angstrom": 4.2, "mean_angstrom": 4.47, "film_atoms": 12, "film_atoms_near_the_least": 10, "near_means_within_angstrom": 0.35}, "Pd–O": {"least_angstrom": 2.42, "mean_angstrom": 2.83, "film_atoms": 12, "film_atoms_near_the_least": 4, "near_means_within_angstrom": 0.35}, "Pd–Mo": {"least_angstrom": 2.38, "mean_angstrom": 2.67, "film_atoms": 12, "film_atoms_near_the_least": 9, "near_means_within_angstrom": 0.35}}, "in_the_top_angstrom_of_a_cell_of_the_bare_face": "2 O and 1 Mo", "area_angstrom2": 78.4, "film_principal_strains": [0.0178, -0.0206], "angle_as_laid_between_film_shortest_in_plane_bond_and_face_shortest_repeat_degrees": 14.0, "k_mesh": [5, 2, 1], "crystals": ["SrMoO₃ is indexed in Pm-3m, with a = 3.961 Å, as DFT relaxed it. It started from the Materials Project's entry mp-18747, which PET-MAD relaxed first."], "structure_relaxed_by_PET_MAD": {"cell_angstrom": [[3.961, 3.961, 0.0], [-7.922, 11.883, 0.0], [0.0, 0.0, 30.101]], "elements": ["Sr", "Sr", "Sr", "Sr", "Sr", "O", "O", "O", "O", "O", "Mo", "Mo", "Mo", "Mo", "Mo", "O", "O", "O", "O", "O", "O", "O", "O", "O", "O", "Sr", "Sr", "Sr", "Sr", "Sr", "O", "O", "O", "O", "O", "Mo", "Mo", "Mo", "Mo", "Mo", "O", "O", "O", "O", "O", "O", "O", "O", "O", "O", "Sr", "Sr", "Sr", "Sr", "Sr", "O", "O", "O", "O", "O", "Mo", "Mo", "Mo", "Mo", "Mo", "O", "O", "O", "O", "O", "O", "O", "O", "O", "O", "Pd", "Pd", "Pd", "Pd", "Pd", "Pd", "Pd", "Pd", "Pd", "Pd", "Pd", "Pd", "Pd", "Pd", "Pd", "Pd", "Pd", "Pd", "Pd", "Pd", "Pd", "Pd", "Pd", "Pd", "Pd", "Pd", "Pd", "Pd", "Pd", "Pd", "Pd", "Pd", "Pd", "Pd", "Pd", "Pd", "Pd", "Pd", "Pd", "Pd", "Pd", "Pd", "Pd", "Pd", "Pd", "Pd", "Pd", "Pd"], "positions_angstrom": [[-1.969, 9.906, 5.728], [-5.93, 9.906, 5.728], [-5.93, 13.867, 5.728], [1.992, 5.946, 5.728], [-1.969, 5.946, 5.728], [-3.965, 7.921, 5.5], [-3.965, 11.882, 5.5], [3.957, 3.96, 5.5], [-0.004, 3.96, 5.5], [-0.004, 7.921, 5.5], [-3.961, 7.923, 7.504], [-3.962, 11.884, 7.504], [-0.0, 0.001, 7.504], [-0.0, 3.962, 7.504], [-0.0, 7.923, 7.504], [-1.981, 7.923, 7.519], [-1.981, 11.884, 7.519], [-5.942, 11.884, 7.519], [1.98, 3.962, 7.519], [-1.981, 3.962, 7.519], [-3.961, 9.903, 7.52], [-3.961, 13.864, 7.52], [0.0, 1.981, 7.52], [0.0, 5.942, 7.52], [-3.961, 5.942, 7.52], [-1.98, 9.902, 9.514], [-5.941, 9.902, 9.514], [1.98, 1.98, 9.514], [1.98, 5.941, 9.514], [-1.98, 5.941, 9.514], [-3.961, 7.922, 9.514], [-3.961, 11.883, 9.514], [0.0, 0.0, 9.514], [-0.0, 3.961, 9.514], [-0.0, 7.922, 9.514], [-3.962, 7.926, 11.471], [-3.956, 11.881, 11.496], [-0.002, 0.004, 11.495], [0.004, 3.959, 11.471], [0.001, 7.923, 11.485], [-1.979, 7.923, 11.454], [-1.98, 11.886, 11.446], [-5.94, 11.885, 11.495], [1.985, 3.961, 11.44], [-1.978, 3.963, 11.455], [-3.958, 9.905, 11.443], [-3.957, 13.864, 11.494], [0.005, 1.979, 11.442], [0.004, 5.942, 11.454], [-3.957, 5.943, 11.452], [-1.992, 9.917, 13.622], [-5.947, 9.909, 13.591], [-5.936, 13.86, 13.59], [1.995, 5.931, 13.619], [-1.98, 5.944, 13.575], [-3.978, 7.947, 13.43], [-3.906, 11.835, 13.484], [-7.974, 11.941, 13.48], [0.031, 3.939, 13.428], [0.002, 7.93, 13.44], [-3.954, 7.924, 15.454], [-3.982, 11.912, 15.56], [-7.894, 11.864, 15.559], [0.002, 3.968, 15.453], [0.005, 7.925, 15.492], [-1.976, 7.938, 15.28], [-1.963, 11.904, 15.418], [-5.939, 11.887, 15.249], [1.972, 3.962, 15.424], [-1.975, 3.954, 15.271], [-3.961, 9.896, 15.417], [-3.96, 13.871, 15.248], [0.02, 2.0, 15.422], [0.016, 5.947, 15.27], [-3.968, 5.947, 15.281], [0.993, 8.91, 17.812], [1.649, 6.299, 17.87], [-5.576, 15.522, 17.751], [-2.956, 14.865, 17.805], [-2.31, 12.218, 17.75], [-1.626, 9.575, 17.878], [2.998, 10.915, 17.816], [3.625, 8.284, 17.877], [-3.616, 17.482, 17.751], [-0.969, 16.839, 17.798], [-0.312, 14.218, 17.753], [0.363, 11.547, 17.882], [1.479, 10.43, 20.116], [2.134, 7.794, 20.124], [-5.12, 17.03, 20.081], [-2.491, 16.384, 20.077], [-1.83, 13.74, 20.055], [-1.177, 11.11, 20.109], [-0.51, 8.459, 20.121], [4.117, 9.777, 20.126], [-3.14, 19.011, 20.076], [-4.474, 14.402, 20.077], [0.15, 15.722, 20.069], [0.801, 13.088, 20.11], [1.947, 11.947, 22.354], [2.608, 9.306, 22.354], [3.268, 6.666, 22.354], [-2.014, 17.889, 22.354], [-1.353, 15.248, 22.354], [-0.693, 12.607, 22.354], [-0.033, 9.967, 22.354], [0.627, 7.326, 22.354], [1.287, 4.685, 22.354], [-3.994, 15.908, 22.354], [-3.334, 13.267, 22.354], [-2.674, 10.627, 22.354], [1.067, 8.866, 24.601], [1.727, 6.226, 24.601], [-5.534, 15.468, 24.601], [-2.894, 14.808, 24.601], [-2.234, 12.167, 24.601], [-1.573, 9.526, 24.601], [3.048, 10.847, 24.601], [3.708, 8.206, 24.601], [-3.554, 17.448, 24.601], [-0.913, 16.788, 24.601], [-0.253, 14.148, 24.601], [0.407, 11.507, 24.601]]}, "structure_relaxed_by_DFT": {"cell_angstrom": [[3.961, 3.961, 0.0], [-7.922, 11.883, 0.0], [0.0, 0.0, 30.101]], "elements": ["Sr", "Sr", "Sr", "Sr", "Sr", "O", "O", "O", "O", "O", "Mo", "Mo", "Mo", "Mo", "Mo", "O", "O", "O", "O", "O", "O", "O", "O", "O", "O", "Sr", "Sr", "Sr", "Sr", "Sr", "O", "O", "O", "O", "O", "Mo", "Mo", "Mo", "Mo", "Mo", "O", "O", "O", "O", "O", "O", "O", "O", "O", "O", "Sr", "Sr", "Sr", "Sr", "Sr", "O", "O", "O", "O", "O", "Mo", "Mo", "Mo", "Mo", "Mo", "O", "O", "O", "O", "O", "O", "O", "O", "O", "O", "Pd", "Pd", "Pd", "Pd", "Pd", "Pd", "Pd", "Pd", "Pd", "Pd", "Pd", "Pd", "Pd", "Pd", "Pd", "Pd", "Pd", "Pd", "Pd", "Pd", "Pd", "Pd", "Pd", "Pd", "Pd", "Pd", "Pd", "Pd", "Pd", "Pd", "Pd", "Pd", "Pd", "Pd", "Pd", "Pd", "Pd", "Pd", "Pd", "Pd", "Pd", "Pd", "Pd", "Pd", "Pd", "Pd", "Pd", "Pd"], "positions_angstrom": [[-1.969, 9.906, 5.728], [-5.93, 9.906, 5.728], [-5.93, 13.867, 5.728], [1.992, 5.946, 5.728], [-1.969, 5.946, 5.728], [-3.965, 7.921, 5.5], [-3.965, 11.882, 5.5], [3.957, 3.96, 5.5], [-0.004, 3.96, 5.5], [-0.004, 7.921, 5.5], [-3.961, 7.923, 7.504], [-3.962, 11.884, 7.504], [-0.0, 0.001, 7.504], [-0.0, 3.962, 7.504], [-0.0, 7.923, 7.504], [-1.981, 7.923, 7.519], [-1.981, 11.884, 7.519], [-5.942, 11.884, 7.519], [1.98, 3.962, 7.519], [-1.981, 3.962, 7.519], [-3.961, 9.903, 7.52], [-3.961, 13.864, 7.52], [0.0, 1.981, 7.52], [0.0, 5.942, 7.52], [-3.961, 5.942, 7.52], [-1.98, 9.902, 9.514], [-5.941, 9.902, 9.514], [1.98, 1.98, 9.514], [1.98, 5.941, 9.514], [-1.98, 5.941, 9.514], [-3.961, 7.922, 9.514], [-3.961, 11.883, 9.514], [0.0, 0.0, 9.514], [0.0, 3.961, 9.514], [0.0, 7.922, 9.514], [-3.964, 7.924, 11.461], [-3.956, 11.877, 11.498], [-0.004, 0.003, 11.498], [0.002, 3.958, 11.463], [-0.001, 7.922, 11.48], [-1.982, 7.925, 11.412], [-1.981, 11.886, 11.433], [-5.941, 11.882, 11.487], [1.981, 3.958, 11.436], [-1.98, 3.956, 11.417], [-3.964, 9.902, 11.434], [-3.961, 13.862, 11.487], [0.003, 1.979, 11.436], [0.003, 5.941, 11.418], [-3.964, 5.943, 11.412], [-1.964, 9.885, 13.599], [-5.934, 9.894, 13.602], [-5.94, 13.861, 13.592], [1.967, 5.954, 13.582], [-1.982, 5.943, 13.579], [-3.96, 7.92, 13.396], [-3.897, 11.818, 13.451], [-7.982, 11.943, 13.449], [-0.0, 3.962, 13.402], [-0.008, 7.93, 13.334], [-3.938, 7.898, 15.468], [-3.982, 11.903, 15.586], [-7.904, 11.865, 15.577], [-0.011, 3.971, 15.458], [0.016, 7.905, 15.717], [-1.946, 7.923, 15.17], [-1.946, 11.874, 15.358], [-5.94, 11.882, 15.173], [1.952, 3.964, 15.355], [-2.015, 3.952, 15.154], [-3.953, 9.866, 15.356], [-3.962, 13.862, 15.172], [-0.003, 2.009, 15.356], [0.007, 5.976, 15.151], [-3.961, 5.907, 15.167], [0.965, 8.946, 17.823], [1.586, 6.337, 17.749], [-5.6, 15.53, 17.721], [-2.989, 14.874, 17.775], [-2.366, 12.238, 17.727], [-1.654, 9.577, 17.784], [2.937, 10.919, 17.823], [3.605, 8.279, 17.792], [-3.647, 17.483, 17.722], [-1.007, 16.85, 17.771], [-0.353, 14.251, 17.728], [0.307, 11.577, 17.809], [1.448, 10.436, 20.081], [2.113, 7.788, 20.061], [-5.156, 17.038, 20.03], [-2.519, 16.386, 20.047], [-1.856, 13.74, 20.021], [-1.202, 11.103, 20.046], [-0.537, 8.459, 20.094], [4.095, 9.77, 20.061], [-3.166, 19.01, 20.027], [-4.502, 14.402, 20.046], [0.128, 15.717, 20.052], [0.78, 13.085, 20.047], [1.93, 11.935, 22.307], [2.59, 9.294, 22.307], [3.25, 6.654, 22.307], [-2.031, 17.876, 22.307], [-1.371, 15.236, 22.307], [-0.711, 12.595, 22.307], [-0.051, 9.955, 22.307], [0.609, 7.314, 22.307], [1.27, 4.673, 22.307], [-4.012, 15.896, 22.307], [-3.352, 13.255, 22.307], [-2.692, 10.615, 22.307], [1.05, 8.854, 24.554], [1.71, 6.214, 24.554], [-5.552, 15.456, 24.554], [-2.912, 14.796, 24.554], [-2.251, 12.155, 24.554], [-1.591, 9.514, 24.554], [3.03, 10.835, 24.554], [3.69, 8.194, 24.554], [-3.572, 17.436, 24.554], [-0.931, 16.776, 24.554], [-0.271, 14.136, 24.554], [0.389, 11.495, 24.554]]}, "notes_on_the_results": {"known_limit": "There is no Hubbard U, and no spin unless the metal is a magnet, so the oxide's metal ions at the cut face may be poorly described. ", "warnings": ["The ceramic's top, from which the height is taken, is at its highest Mo, and 0.32 Å above the bare face's. Of the atoms in its outer 1 Å, 5 of 5 Mo have risen by 0.11 to 0.37 Å and 6 of 10 O have sunk by 0.22 to 0.25 Å. The rest have kept their heights within 0.1 Å."]}, "run_times": ["search of a film's placings with PET-MAD (123 atoms): 75 s on 16 vCPUs (Intel Xeon).", "r²SCAN+rVV10 relaxation of a slab, 5 runs (48 to 123 atoms): 75 to 2,185 s each on 16 vCPUs (AMD EPYC, Intel Xeon)."]}